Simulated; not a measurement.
{"formula": "Ba(PF6)F", "space_group": "P-1", "property": "surface energy and band edges", "of": {"face": "(0 0 1)", "termination": "half a plane of F, with F at 0.76 Å and F at 1.10 Å beneath it as cut"}, "method": {"name": "r²SCAN on a slab, with HSE06 for the band edges that are marked so", "program": "dft", "known_error": "In our tests on ten faces, ionisation energies were on average 0.4 eV off in HSE06 and 0.8 in r²SCAN, and up to 1.1 and 1.7 too low (MgO), and seven faces' affinities 0.3 and 0.4 eV off on average, and up to 0.9 and 1.2; the surface energy is untested."}, "notes": ["The cut leaves half of one plane on each side, and a face that ends in a whole plane can have very different values.", "The cut breaks 23.3 Ba–F (3.02 to 3.23 Å) bonds per nm², for the two new faces together.", "The slab is bare and stoichiometric. A learned potential (PET-OMat) chose its cut and starting positions, from which r²SCAN relaxed it, with its middle held. A reconstruction may have been missed.", "The remaining notes are on the crystal's structure and ground state.", "The gap of a halide in r²SCAN is typically 25 to 35% too narrow, by our tests."], "caution": "Some of these results are doubtful; see the notes after them.", "structure": {"cell": {"a": 4.705, "b": 7.306, "c": 7.516, "alpha": 106.23, "beta": 102.12, "gamma": 90.3}, "sites": [["Ba", "2i", 0.1691, 0.3317, 0.2772], ["P", "2i", 0.3576, 0.1907, 0.7951], ["F", "2i", 0.1096, 0.0691, 0.8459], ["F", "2i", 0.1492, 0.1808, 0.5941], ["F", "2i", 0.2149, 0.386, 0.8942], ["F", "2i", 0.2837, 0.5905, 0.5946], ["F", "2i", 0.3951, 0.6865, 0.2478], ["F", "2i", 0.4367, 0.7954, 0.9973], ["F", "2i", 0.5048, 0.0045, 0.2964]], "relaxed_in": "r²SCAN", "starting_structure": "a guess, made by putting other elements into another crystal's structure, and relaxing or resizing it with learned potentials", "slab": {"atoms": 54, "thickness_A": 21.1, "surface_cell": {"a": 4.71, "b": 7.31, "gamma": 90.3}}}, "values": {"surface_energy_J_per_m2": 0.25, "ionisation_energy_eV": 8.48, "electron_affinity_eV": 1.09, "ionisation_energy_hse06_eV": 9.5, "electron_affinity_hse06_eV": 0.81, "gap_at_face_eV": 7.39, "tensile_surface_stress_averaged_over_directions_N_per_m": 0.3, "outer_atoms_move_out_from_slab_middle_A": {"F": 0.03}}, "ground_state": {"method": "r²SCAN", "program": "dft", "energy_above_hull_meV_per_atom": 0, "magnetic_order": "none"}, "notes_on_the_results": {"notes": ["The gap is wider than any in our tests, so the band edges may be off by more than in those."]}, "run_times": {"this_property": ["The learned potential PET-OMat, first guess at the structure, which DFT may not use (18 atoms): 13 s on 4 vCPUs (AMD EPYC).", "The learned potential PET-OMat, screening and relaxations of candidate slabs, 3 runs (at most 128 atoms): from 2.6 min (1 face) to 12 min (15 faces) on 16 vCPUs (AMD EPYC), summing to 18 min.", "r²SCAN relaxation in a fixed cell, 8 runs (cell with vacuum): from 23 s (36 atoms, 12 k-points, 11 steps) to 56 s (54 atoms, 8 k-points, 15 steps) on 16 vCPUs (AMD EPYC), summing to 4.4 min.", "r²SCAN single point, 10 runs: from 7 s (18 atoms, 75 k-points) to 30 s (72 atoms, 15 k-points, cell with vacuum) on 16 vCPUs (AMD EPYC), summing to 2.9 min.", "r²SCAN single point, 5 runs: from 12 s (18 atoms, 60 k-points) to 25 s (36 atoms, 6 k-points, cell with vacuum) on 4 vCPUs (AMD EPYC), summing to 94 s.", "r²SCAN single point with band energies, 4 runs (15 k-points, bands at 29 k-points, cell with vacuum): from 35 s (54 atoms) to 64 s (72 atoms) on 16 vCPUs (AMD EPYC), summing to 3.2 min.", "r²SCAN single point with band energies, 2 runs (18 atoms, bands at 1 k-point): 9 s (40 k-points) and 10 s (24 k-points) on 4 vCPUs (AMD EPYC).", "HSE06 single point, 5 runs: from 11 s (18 atoms, 24 k-points) to 59 s (54 atoms, 6 k-points, cell with vacuum) on 16 vCPUs (AMD EPYC), summing to 3.0 min.", "Together these used 8.4 vCPU-hours.", "These runs were for 4 cuts of its faces together."]}}